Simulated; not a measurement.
{"formula": "W7MoSe16", "space_group": "P-6m2", "property": "vacancy", "of": {"defect": "Mo vacancy", "charge": 0}, "method": {"name": "r²SCAN+rVV10 supercell, relaxed in a fixed cell", "program": "dft", "known_error": "In 25 pure metals the vacancy's energy was 0.3 eV from the measured one on average and up to 1.1 eV off, and five vacancies other than O's in compounds with a gap were 0.2 to 1.1 eV too low; no alloy or metallic compound was checked, and of magnetic compounds only two oxides, whose O vacancies were 0.3 and 0.9 eV too high."}, "notes": ["It is in a supercell of 72 atoms that repeats every 11.4 Å.", "In the compound the chemical potential of Mo is at most its element's, and wherever it is lower, the vacancy costs less by as much.", "Only the neutral defect was calculated, though in a crystal with a gap a charged one may cost less.", "The values leave out spin–orbit coupling."], "caution": "Some of these results are doubtful; see the notes after them.", "values": {"formation_energy_with_its_atom_put_in_its_element_eV": 5.8, "element_as": "bcc Mo (space group Im-3m)", "change_of_net_moment_muB": 0.0}, "structure": {"cell": {"a": 6.602, "c": 13.143}, "sites": [["W", "1a", 0, 0, 0], ["W", "3j", 0.5, 0.5, 0], ["W", "3k", 0.8327, 0.1673, 0.5], ["Mo", "1d", "1/3", "2/3", 0.5], ["Se", "2g", 0, 0, 0.3737], ["Se", "2h", "1/3", "2/3", 0.1267], ["Se", "6n", 0.5001, 0.4999, 0.3734], ["Se", "6n", 0.8333, 0.1667, 0.1267]], "relaxed_in": "r²SCAN+rVV10", "starting_structure": "an ordered model of a disordered alloy, made by putting other elements into a structure from the Materials Project or the Crystallography Open Database and relaxing it with the learned potential PET-OMat"}, "ground_state": {"method": "r²SCAN+rVV10", "program": "dft", "energy_above_hull_meV_per_atom": 0, "magnetic_order": "none"}, "notes_on_the_results": {"notes": ["With no atom moved, it would take 6.02 eV in a run without spin, and perhaps far less with spin.", "Relaxing moves the nearest atoms: 6 Se by 0.01 Å outwards.", "The crystal's gap in r²SCAN+rVV10 is 1.09 eV, and the vacancy leaves 6.0 empty states in it, about 0.4 eV above the valence band.", "A learned potential (PET-OMat) gave DFT its first guess, and found no other low minimum by pushing the atoms around this vacancy. Five further starting structures for DFT had a new bond or two between the vacancy's anions. One of those gave the lowest form, though those anions moved apart again. Also relaxed: the same site from its first guess, 0.05 eV higher (its largest move is W's 0.07 Å).", "The remaining notes are on the crystal's structure and ground state.", "At its size, the gap in r²SCAN+rVV10 is typically 20 to 40% too narrow, by our tests, and can be under half the real one."]}, "run_times": {"this_property": ["The learned potential PET-OMat, relaxations of a supercell with a vacancy (71 atoms, 1 defect position): 26 s on 16 vCPUs (AMD EPYC).", "r²SCAN+rVV10 relaxation in a fixed cell, 9 runs (2×2×2 k-mesh): from 49 s (71 atoms, 6 steps) to 5.7 min (71 atoms, spin-polarised, 15 steps) on 16 vCPUs (AMD EPYC), summing to 21 min.", "r²SCAN+rVV10 single point, 15 runs (71 atoms): from 25 s (2×2×2 k-mesh) to 2.0 min (2×2×2 k-mesh, spin-polarised) on 16 vCPUs, summing to 19 min.", "r²SCAN+rVV10 single point, 2 runs (24 atoms): 23 s (24 k-points) and 33 s (54 k-points) on 4 vCPUs (AMD EPYC).", "Together these used 11 vCPU-hours.", "Its runs, timed or not, include those on the perfect crystal, but not any shared ones behind its element's energy."]}}